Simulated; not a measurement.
{"formula": "SrVF5", "space_group": "P2_1/c", "property": "band gap", "method": {"name": "HSE06, without phonons or spin–orbit coupling", "program": "dft", "known_error": "In our tests on 44 magnetic insulators of 3d metals, HSE06 missed the measured gap, mostly an edge of absorption, by 0.7 eV on average, and was usually too wide."}, "notes": ["Excitations within a partly filled d shell can absorb light far below this gap.", "Coordinates of k are in the reciprocal axes of the conventional cell.", "The remaining notes are on the crystal's structure and ground state.", "r²SCAN+U can choose the wrong magnetic order, or give one to a crystal that really has none."], "caution": "The crystal's structure or ground state is in some doubt; see the notes after the results.", "structure": {"cell": {"a": 7.061, "b": 7.251, "c": 14.702, "beta": 94.73}, "sites": [["Sr", "4e", 0.001, 0.1576, 0.138], ["Sr", "4e", 0.3087, 0.1612, 0.4156], ["V", "4e", 0.1897, 0.6846, 0.1256], ["V", "4e", 0.4934, 0.6193, 0.3369], ["F", "4e", -0.0048, 0.0099, 0.6069], ["F", "4e", 0.0284, 0.6876, 0.7059], ["F", "4e", 0.0454, 0.6742, 0.5349], ["F", "4e", 0.3032, 0.5049, 0.4059], ["F", "4e", 0.3021, 0.5538, 0.2305], ["F", "4e", 0.3135, 0.1603, 0.2438], ["F", "4e", 0.3115, 0.1946, 0.0683], ["F", "4e", 0.3477, 0.5782, 0.0417], ["F", "4e", 0.3557, 0.6623, 0.8495], ["F", "4e", 0.4029, 0.6351, 0.6485]], "relaxed_in": "r²SCAN+U (U = 1 eV on V)", "starting_structure": "a measured one from the Crystallography Open Database"}, "values": {"band_gap_eV": 3.59, "gap_type": "direct", "valence_top_at": "zone-boundary point k = (0.5, 0.5, 0)", "conduction_bottom_at": "zone-boundary point k = (0.5, 0.5, 0)", "least_direct_gap_eV": 3.59, "sizes_of_the_largest_moments_within_atomic_spheres_μB": {"V": 1.52}}, "ground_state": {"method": "r²SCAN+U", "program": "dft", "energy_above_hull_meV_per_atom": 0, "band_gap_eV": 1.82, "magnetic_order": "antiferromagnetic", "kind_of_order_is_decided_in_this_method": false}, "notes_on_the_results": {"notes": ["The remaining notes are on the crystal's structure and ground state.", "The magnetic order is undecided, since the lowest states are too close to rank with confidence.", "The gap depends on the order: in r²SCAN+U and on the same k-points, another state, with a net moment of 1.0 μB per formula unit, has a gap that is 0.06 eV narrower."]}, "run_times": {"this_property": ["HSE06 single point with band energies (56 atoms, 12 k-points, bands at 7 k-points, spin-polarised): 4.8 min on 32 vCPUs (AMD EPYC)."]}}